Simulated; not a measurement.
{"formula": "Al2S3", "space_group": "I4_1/amd", "property": "point defect", "of": {"defect": "P on S's site", "site": ["S", "16h", 0, 0.0192, 0.4131]}, "method": {"name": "HSE06 supercell at one k-point, with the atoms held where r²SCAN left them after a search in PBEsol, and corrected for its size", "program": "VASP 6.6.1, with our DFT code for the band gap and the permittivities, and pydefect 0.10.1 for the correction", "known_error": "Only two deep acceptors' levels were checked, which were 0.06 and 0.13 eV deeper than measured; it binds localised holes less deeply than our study in r²SCAN, by up to 2 eV in the widest gaps."}, "notes": ["Only the nearest neighbours are listed, so longer bonds may be left out.", "The remaining notes are on the crystal's structure and ground state.", "The gap in r²SCAN is typically 20 to 30% too narrow, by our tests."], "caution": "Some of these results are doubtful; see the notes after them.", "structure": {"origin_choice": 2, "cell": {"a": 7.049, "c": 29.966}, "sites": [["Al", "8c", 0, 0, 0], ["Al", "8e", 0, 0.25, 0.2047], ["Al", "16h", 0, 0.0204, 0.6683], ["S", "16h", 0, 0.0072, 0.7496], ["S", "16h", 0, 0.013, 0.078], ["S", "16h", 0, 0.0192, 0.4131]], "relaxed_in": "r²SCAN", "starting_structure": "a calculated one from the Materials Project"}, "values": {"host_band_gap_eV": 2.59, "stable_charges": [0, -1], "further_charges_may_be_stable": true, "transition_levels": [{"charges": "0/-1", "above_valence_band_eV": null, "below_conduction_band_eV": null}]}, "ground_state": {"method": "r²SCAN", "program": "our DFT code", "energy_above_hull_meV_per_atom": 0, "magnetic_order": "none"}, "notes_on_the_results": {"notes": ["Charges from +1 to −1 were calculated, in a supercell of 80 atoms whose images lie 10.0 Å apart. There, at one mean-value k-point, away from Γ, VASP relaxed eleven defect structures with PBEsol, and then, with r²SCAN, the best at each charge that the defect held. A relaxation stops, often at its first step in the second functional, once it is predicted to gain under 4 meV more in the first or 8 meV in the second, and that gain is counted. One that runs out of steps may have up to 50 meV left. The size correction (after Kumagai and Oba) uses a static permittivity of 10.2 to 10.7 by axis. Of three sites it is on the one that is lowest at a charge of −1, by 0.18 and 0.94 eV in PBEsol. Its other charges were started only there, and on another site its levels may differ.", "VASP then ran HSE06 on two of the defect's structures and on the perfect cell, with the atoms held. Those are the states that were stable in r²SCAN or might become so, and the hybrid hasn't tested any other charge. The valence-band top is the perfect cell's highest level, moved by r²SCAN's step from its k-point to the true top, and the gap of 2.6 eV is HSE06's by our DFT code.", "As the Fermi level rises through the gap, the defect's charge goes from 0 to −1. (0/−1) isn't settled: at a charge of 0, the study in r²SCAN, with self-interaction taken out, traps its hole, and the hybrid binds it less than that study does, and by under 0.6 eV if at all, on a structure from that study. It isn't known whether the defect can turn positive.", "Counting from the valence-band top, the study from r²SCAN's energies, in the same gap, has (0/−1) at 0.68 eV. That study's energy at a charge of 0 isn't plain r²SCAN's, whose self-interaction tends to spread a carrier. The trapped hole's energy is taken from its orbital, as calculated in the same structure without that carrier.", "At a charge of −1, it has 4 Al at 2.28 to 2.41 Å, where S had 4 Al at 2.27 to 2.51 Å.", "With self-interaction taken out, the study in r²SCAN traps a hole 0.68 eV from the valence-band top, at a charge of 0. Methods can differ by half an eV or more on such a carrier, even on one structure.", "These further numbers aren't settled. A state at a charge of 0 isn't counted, since a carrier is bound less than in r²SCAN with its self-interaction taken out. If it is counted, then by HSE06's own states, at 0 and −1, (0/−1) lies 0.37 eV above the valence-band top.", "No starting structure put a second hole into the first one's distortion, so a state with two may lie lower than any here, which would deepen its level or add one.", "HSE06 often makes so wide a gap too narrow, by a few tenths of an eV or, in the widest, by over 2 eV, so levels may lie further from one edge or both than is given, and one just inside the true gap may be missed."]}, "run_times": {"this_property": ["Our DFT code, r²SCAN single point (40 atoms, 25 k-points): 17 s on 4 vCPUs (AMD EPYC).", "Our DFT code, HSE06 single point with band energies (40 atoms, 25 k-points, bands at 1 k-point): 2.5 min on 32 vCPUs (AMD EPYC).", "Our DFT code, r²SCAN single point with band energies (40 atoms, 25 k-points, bands at 4 k-points): 9 s on 16 vCPUs (AMD EPYC).", "Our DFT code, r²SCAN DFPT Γ-point phonons, permittivity and Born charges with their ground state (40 atoms, 25 k-points, further k-points of its own for the field's response): 2.0 min on 16 vCPUs (AMD EPYC).", "pydefect, finite-size charge corrections, 21 runs: 2 to 5 s each on 4 vCPUs, summing to 57 s.", "Its runs, timed or not, include those on the perfect crystal, and the semilocal search for the defect's structures."]}}